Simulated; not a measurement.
{"formula": "Ba2Y(BO3)2Cl", "space_group": "P2_1/m", "property": "band gap", "method": {"name": "HSE06, without phonons or spin–orbit coupling, but for the values that name the coupling", "program": "dft"}, "notes": ["Coordinates of k are in the reciprocal axes of the conventional cell."], "structure": {"cell": {"a": 6.436, "b": 5.308, "c": 11.31, "beta": 96.08}, "sites": [["Ba", "2e", 0.0923, 0.25, 0.2061], ["Ba", "2e", 0.3428, 0.25, 0.5751], ["Y", "2e", 0.3471, 0.25, 0.9131], ["B", "2e", 0.6237, 0.25, 0.2746], ["B", "2e", 0.7895, 0.25, 0.9269], ["O", "2e", 0.4758, 0.25, 0.3535], ["O", "2e", 0.9924, 0.25, 0.9059], ["O", "4f", 0.2913, 0.5278, 0.7624], ["O", "4f", 0.3247, 0.5303, 0.0656], ["Cl", "2e", 0.8509, 0.25, 0.5862]], "relaxed_in": "r²SCAN", "starting_structure": "a calculated one from the Materials Project"}, "values": {"band_gap_eV": 5.81, "gap_type": "indirect", "valence_top_at": "zone-boundary point k = (0.5, 0, 0)", "conduction_bottom_at": "Γ", "least_direct_gap_eV": 5.91, "least_direct_gap_at": "Γ", "band_gap_with_spin_orbit_eV": 5.81}, "ground_state": {"method": "r²SCAN", "program": "dft", "energy_above_hull_meV_per_atom": 0, "band_gap_eV": 4.76, "magnetic_order": "none"}, "notes_on_the_results": {"notes": ["Spin–orbit coupling doesn't change the gap in r²SCAN on this structure, and so is taken not to change HSE06's."], "on_the_method": {"known_error": "In our tests on crystals other than halides to which it gave 4 to 6 eV, HSE06 missed 14 measured band gaps by 0.4 eV on average, nearly always too narrow, and 28 edges of absorption by as much, either way."}}, "run_times": {"this_property": ["HSE06 single point with band energies (24 atoms, 18 k-points, bands at 6 k-points): 27 s on 16 vCPUs (AMD EPYC).", "r²SCAN+SOC single point with band energies (24 atoms, 24 k-points, with a search for the band edges over many further k-points): 32 s on 16 vCPUs (AMD EPYC).", "Together these used 16 vCPU-minutes.", "Of these, the runs added for a study of the band edges with spin–orbit coupling (methods run: r²SCAN+SOC) used 8.5 vCPU-minutes.", "A calculation may also rest on runs that weren't added for it."]}}